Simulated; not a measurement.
{"formula": "Ca3Ga3TaSi2O14", "space_group": "P321", "property": "the elastic constants, and the bulk, shear and Young's moduli", "method": {"name": "small strains, starting from the crystal as relaxed in BLYP", "program": "our DFT code", "run_in": "BLYP", "as_run": ["Our DFT code strained the relaxed crystal, in BLYP."], "in_general": "The cell is strained slightly along each independent direction, its atoms are relaxed, and the elastic constants are read from the stresses, in the ground state's own method and magnetic order. The moduli are Hill's means for a dense polycrystal at 0 K. They say how a perfect crystal gives at first, and nothing of when it yields or breaks. Our DFT code, VASP or ABINIT gives the forces and stresses, and our own scripts fit the constants to them. Outside our DFT code they also relax the atoms, and they correct VASP's stress for its cutoff."}, "notes": ["Our DFT code strained the relaxed crystal, in BLYP."], "caution": "Some of these results are doubtful; see the notes after them.", "values": {"bulk_modulus_in_GPa": null, "shear_modulus_in_GPa": null, "Young's_modulus_in_GPa": null}, "structure": {"cell": {"a": 8.309, "c": 5.054}, "sites": [["Ca", "3e", 0.4198, 0, 0], ["Ga", "3f", 0.7392, 0, 0.5], ["Ta", "1a", 0, 0, 0], ["Si", "2d", "1/3", "2/3", 0.5503], ["O", "2d", "1/3", "2/3", 0.232], ["O", "6g", 0.0904, 0.2253, 0.2332], ["O", "6g", 0.1539, 0.672, 0.6887]], "relaxed_in": "BLYP", "starting_structure": "a measured one from the Crystallography Open Database"}, "notes_on_the_results": {"notes": ["Stiffness: a strain of about 1% moves atoms by up to 0.18 Å, too far for the stresses to be taken as linear in it, so there are no reliable elastic constants. The crystal is very soft along that motion, or unstable. Atoms of the site Ca move furthest, one of them roughly along [120], under the strain ε₃ = −1%, ε₄ = −0.7%, ε₅ = +1.3% (x along a and y in the plane of a and b).", "A linear fit to the stresses all the same gives, in GPa, C₁₁ = 123, C₁₂ = 64.0, C₁₃ = 65.7, C₃₃ = 195, C₄₄ = 0.2, C₁₄ = 4.4 (atoms relaxed under strains of about 1%, x along a and y in the plane of a and b). By those the crystal would be mechanically unstable. These numbers may be far off, and don't count as results."]}, "run_times": {"this_calculation": ["Our DFT code, BLYP relaxation in a fixed cell for the elastic constants, 4 runs (23 atoms, 72 k-points): from 46 s (10 steps) to 2.8 min (16 steps) on 16 vCPUs, summing to 6.5 min."]}}